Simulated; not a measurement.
{"property": "capture of carriers at a defect's level", "host": "silicon", "formula": "Si", "space_group": "Fd-3m", "defect": "Ge on a site of Si next to a vacancy of Si", "symbol": "Ge_Si–v_Si", "level": "(0/-1)", "series": ["Capture at the levels of Ge_Si–v_Si in silicon", "Capture at the (0/-1) level of Ge_Si in silicon, alone and with a neighbouring defect", "Capture at the (0/-1) level of v_Si in silicon, alone and with a neighbouring defect"], "method": "Every value is calculated by DFT, and not measured, in our plane-wave PAW DFT code. Each is under its method's name: the screened hybrid HSE06; DD-r²SCAN, which is r²SCAN with a share of 1/ε∞ = 0.089 of unscreened exact exchange; the middle-range hybrid HISS; or plain r²SCAN, whose gap is too narrow. The cell has 216 sites, on r²SCAN's lattice, with a shifted 2×2×2 k-mesh and smooth cutoffs centred on 300 eV (HSE06 and HISS) and 360 eV (DD-r²SCAN and r²SCAN). Each charge's start came from a search of many sites, shapes and spins in r²SCAN and HSE06, on an earlier build. HSE06 relaxed those starts. To find two states that a downhill path joins, one charge's structure is then given the other charge and relaxed. Each method relaxed both states at those spins, and followed each along the line through the minima, with closed shells kept unpolarised. Lower electronic states were searched for at both minima's structures, and not at the other points. The points take a looser SCF tolerance than the default, which moved a test's energy by under 0.2 meV. Where the carrier leaves its orbital on the defect, the difference of the two curves is extended as a straight line. Levels have Kumagai and Oba's correction (Phys. Rev. B 89, 195205), and count from that method's own band edges. Cross-sections follow Alkauskas, Yan and Van de Walle (Phys. Rev. B 90, 075202), on each method's anharmonic curves. All take HSE06's electron–phonon coupling with the bands within 26 meV of the edge, uncorrected for the cell's charge, and a point charge's Sommerfeld factor at HSE06's harmonic mean mass. That analysis is by our own code. There is no spin–orbit coupling, dispersion term, vibrational entropy or narrowing of the gap by vibrations.", "lab_check": {"result": "This kind missed most of the marks that were set before it was compared with measurements. Only its levels passed. The figures are HSE06's, mostly for Si, Ge and GaN, and no gate oxide or silicon nitride was checked.", "levels": "Passed in HSE06 and DD-r²SCAN, and missed in the other two. 55 of 57 were found, and missed by 0.13 eV on average (10% of the gap), and by up to 0.67. DD-r²SCAN's missed by 0.13, HISS's by 0.18 and r²SCAN's by 0.28. Differences within a host missed by 0.14 eV, which is 90% of their mean size, though those over 0.2 eV had the right sign in 93% of pairs. The only three in oxides (Ga₂O₃ and ZnO) were all about 0.4 eV too shallow (34 to 71% of their depth). HSE06's gaps of GaN and AlN are 8% too narrow, and the other hybrids' 5 to 16% too wide. Oxides' gaps may be further off.", "relaxation_energies": "Missed. 20 were too large by 0.17 eV on average (53% of the measured mean), as an offset and not a factor, and the other hybrids' were larger still. In GaN about 0.07 eV of that comes from how the measured ones are defined. Changes within a host were good to 28%, and those over 0.1 eV had the right sign in 96% of pairs. Ten phonon energies were 37% too low, largely as they leave out the ions beyond the cell.", "light": "Missed. All 16 energies were too low, by 0.45 eV on average (17%; DD-r²SCAN's missed by 12% and HISS's by 11%) and by up to 1.3 in ZnO, though changes over 0.2 eV within a host all had the right sign. Ten widths in GaN were within 11% on average, but their order was unreliable.", "cross_sections": "Missed badly. 30 of 44 got a value. The 16 that release under three times their relaxation energy were off by a median factor of 10, and by up to 10⁵. The other 14 were off by a median factor of about 6,000, and by up to 10¹⁰ or more, nearly all too low, as were all 7 at attractive centres.", "barriers": "Missed. The cross-sections' own had a value for only 11, which missed by 0.02 eV on average, or as much as their size. Of the 16 classical barriers on the curves, 8 were under 0.1 eV, and the rest were 0.12 to 2.3 eV. So a high barrier or a small cross-section here doesn't show that the real capture is slow."}, "known_error": "A random sample, of 69 levels of 25 defects, was repeated in HSE06 in a cell about twice as large, at one k-point. In gaps over 2 eV the levels moved by 0.3% of the gap on average, the relaxation energies by 1.5% of their mean and the barriers by 5% of theirs. In narrower gaps those were 1.3%, 7% and 27%, the last mostly in a few cases. Cross-sections typically moved under twofold, but at worst by over 10⁵ (in Ge). By the later, fuller set of those repeats, about one in nine distances between the minima, and one in seven Huang–Rhys factors, moved by 10% or more. Searching 26 crossings in all coordinates changed their barriers by about 20% of their mean, and lowered 5 by over 0.1 eV. In a small cell, VASP's HSE06 repeated 172 sums of the two relaxation energies to 0.3% of their mean in the wider gaps, and to 0.5% in the narrower. In one more it ended in another electronic state, and was 55% higher. A barrier that rests on an extended curve is rough. Searching 61 defects again, with three times the random moves, found a lower state at 7 of their 183 stable charges (4%).", "definitions": "Q is the mass-weighted distance along the straight line from the higher charge's minimum (x = 0) to the lower's (x = 1). A charge's relaxation energy is its energy at the other's structure above its own minimum. Its phonon energy is from the cell's curvature along Q about that minimum, and its Huang–Rhys factor counts the phonons in its relaxation. A barrier on the curves is the least classical energy at which the two states meet, with the carrier at its band's edge. Tunnelling or a crossing off the line can make a real activation energy far lower, and a repulsive centre's field adds to it. Marcus's is (released − λ)²/4λ, for the mean relaxation energy λ, where the two are within twofold. A capture is inverted if it releases more than the final charge's relaxation energy. Light's energies are vertical ones, between the level and that band's edge. They're given where they lie in the gap and both charges keep the carrier on the defect, and don't show that it glows. A width is at half height, for a Gaussian. It takes one vibration along the line for all those in the cell, and so is narrower than they would give wherever soft and stiff ones both take part. A cross-section is for direct capture by many phonons alone, into one final structure, and is the coefficient over √(3kT/m), with the density-of-states mass. It leaves out capture through excited or hydrogen-like states, other vibrations, Auger capture and light, so a real one can be far larger. The carrier is taken to be in its band, though many oxides trap holes by themselves. A host's atom between the sites, with an empty site beside it, has sometimes just swung aside by about 1 Å, with its bonds whole. A small v is a vacancy.", "notes_with_values_in_HSE06_unless_they_name_another_method": ["Some of these results are doubtful; see the notes after them."], "band_gap_eV": {"HSE06": 1.14, "DD-r²SCAN": 1.15, "HISS": 1.42, "r²SCAN": 0.77}, "level_above_valence_band_eV": {"HSE06": 0.75, "DD-r²SCAN": 0.69, "HISS": 0.88, "r²SCAN": 0.52}, "distance_between_the_minima_u½Å": {"HSE06": 3.06, "DD-r²SCAN": 3.05, "HISS": 3.94, "r²SCAN": 2.65}, "longest_move_of_an_atom_Å": {"HSE06": 0.24, "DD-r²SCAN": 0.24, "HISS": 0.36, "r²SCAN": 0.19}, "states": [{"charge": 0, "net_spin_μB": 0, "structure_in_HSE06": "One Ge lies 0.45 Å from a 4-fold site of Si, with 4 Si at 2.41 to 3.03 Å. A 4-fold site of Si is empty, 2.05 Å from the Ge.", "relaxation_energy_eV": {"HSE06": 0.19, "DD-r²SCAN": 0.17, "HISS": 0.27, "r²SCAN": 0.13}, "phonon_energy_meV": {"HSE06": 14, "DD-r²SCAN": 13, "HISS": 13, "r²SCAN": 13}, "Huang_Rhys_factor": {"HSE06": 14.0, "DD-r²SCAN": 13.0, "HISS": 20.0, "r²SCAN": 10.0}}, {"charge": -1, "net_spin_μB": 1, "structure_in_HSE06": "One Ge lies 0.35 Å from a 4-fold site of Si, with 3 Si at 2.42 to 2.47 Å. A 4-fold site of Si is empty, 2.03 Å from the Ge.", "relaxation_energy_eV": {"HSE06": 0.2, "DD-r²SCAN": 0.18, "HISS": 0.26, "r²SCAN": 0.14}, "phonon_energy_meV": {"HSE06": 13, "DD-r²SCAN": 12, "HISS": 13, "r²SCAN": 13}, "Huang_Rhys_factor": {"HSE06": 16.0, "DD-r²SCAN": 15.0, "HISS": 20.0, "r²SCAN": 10.0}}], "electron_capture": {"reaction": "Ge_Si–v_Si(0) + e⁻ → Ge_Si–v_Si(-1)", "centre": "neutral", "energy_released_eV": {"HSE06": 0.39, "DD-r²SCAN": 0.46, "HISS": 0.54, "r²SCAN": 0.25}, "barrier_rests_on_an_extended_curve_in": "HSE06, DD-r²SCAN, HISS and r²SCAN", "barrier_on_the_curves_eV": {"HSE06": 0.05, "DD-r²SCAN": 0.11, "HISS": 0.09, "r²SCAN": 0.02}, "Marcus's_barrier_eV": {"HSE06": 0.05, "DD-r²SCAN": 0.11, "HISS": 0.07, "r²SCAN": 0.03}, "emitted_light_eV": {"HSE06": 0.19, "DD-r²SCAN": 0.27, "HISS": 0.27, "r²SCAN": 0.12}, "its_width_at_0_K_eV": {"HSE06": 0.12, "DD-r²SCAN": 0.12, "HISS": 0.13}, "absorbed_light_that_frees_the_carrier_eV": {"HSE06": 0.58, "DD-r²SCAN": 0.63, "HISS": 0.8, "r²SCAN": 0.38}, "direct_multiphonon_cross_section_at_300_K_cm²": {"HSE06": 1e-15, "DD-r²SCAN": 1.7e-16, "HISS": 3.2e-16, "r²SCAN": 2.4e-15}, "its_range_among_the_hybrids_in_decades": 0.8, "in_HSE06": {"coupling_eV_per_u½Å": 0.0064, "coupling_taken_at": "Ge_Si–v_Si(-1)", "Sommerfeld_factor_at_300_K": 1.0, "coefficient_at_300_K_cm³_per_s": 2.1e-08, "cross_section_cm²": {"150 K": 4.8e-16, "450 K": 1.2e-15}, "its_activation_energy_near_300_K_eV": 0.02}}, "hole_capture": {"reaction": "Ge_Si–v_Si(-1) + h⁺ → Ge_Si–v_Si(0)", "centre": "attractive", "energy_released_eV": {"HSE06": 0.75, "DD-r²SCAN": 0.69, "HISS": 0.88, "r²SCAN": 0.52}, "barrier_rests_on_an_extended_curve_in": "HSE06, DD-r²SCAN and r²SCAN", "barrier_on_the_curves_eV": {"HSE06": 0.73, "DD-r²SCAN": "0.5 to 0.9, by where the extension begins", "HISS": "not found, as the level stops moving", "r²SCAN": "0.4 to 0.8, by where the extension begins"}, "Marcus's_barrier_eV": {"HSE06": 0.39, "DD-r²SCAN": 0.37, "HISS": 0.36, "r²SCAN": 0.29}, "emitted_light_eV": {"HSE06": 0.56, "DD-r²SCAN": 0.52, "HISS": 0.62, "r²SCAN": 0.39}, "its_width_at_0_K_eV": {"HSE06": 0.11, "DD-r²SCAN": 0.11, "HISS": 0.12, "r²SCAN": 0.09}, "absorbed_light_that_frees_the_carrier_eV": {"HSE06": 0.95, "DD-r²SCAN": 0.87, "HISS": 1.15, "r²SCAN": 0.66}, "doubts_on_the_cross_section": "In HSE06 the capture releases over three times its relaxation energy, where one vibration gives far too little, and other routes usually take over. An attractive centre often captures much faster through its hydrogen-like states.", "direct_multiphonon_cross_section_at_300_K_cm²": {"HSE06": 5.7e-22}, "in_HSE06": {"coupling_eV_per_u½Å": 0.013, "coupling_taken_at": "Ge_Si–v_Si(0)", "Sommerfeld_factor_at_300_K": 6.9, "coefficient_at_300_K_cm³_per_s": 8.8e-15, "cross_section_cm²": {"150 K": "under 1e-24", "450 K": 6.9e-20}, "its_activation_energy_near_300_K_eV": 0.33}}, "agreement_between_methods": {"the_level_lies": {"in the gap's upper half": "HSE06, DD-r²SCAN, HISS and r²SCAN"}, "the_electron's_capture_is": {"inverted": "HSE06, DD-r²SCAN, HISS and r²SCAN"}, "the_hole's_capture_is": {"inverted": "HSE06, DD-r²SCAN, HISS and r²SCAN"}, "range_of_λ_among_the_hybrids_as_percent_of_its_mean": 41}, "atoms_in_HSE06": {"orbital_that_takes_the_carrier": "By Löwdin's projections at x = 0.5 and one k-point, which can make like atoms differ, it has 28% on Si3 (mostly p), 21% on Ge1 (mostly p) and 6% on Si6 (mostly p), and 12% on the half of the atoms that is furthest from the defect.", "bonds_and_near_distances_that_change_most_Å_from_0_to_-1": ["Si3–Ge1 3.027 → 3.359", "Si2–Si1 2.986 → 2.809", "Si2–Ge1 3.542 → 3.389", "Si7–Si3 2.482 → 2.386", "Si6–Ge1 2.552 → 2.471", "Si7–Si9 2.427 → 2.375", "Si8–Si6 2.423 → 2.370", "Si9–Si11 2.399 → 2.368", "Si10–Si8 2.399 → 2.368"], "shortest_distances_between_a_vacancy's_neighbours_Å": ["Si–Si 2.99 → 2.81 (3.85 in the perfect crystal)", "Si–Ge 3.03 → 3.36 (3.85 in the perfect crystal)", "Si–Ge 3.54 → 3.39 (3.85 in the perfect crystal)", "Si–Ge 3.54 → 3.40 (3.85 in the perfect crystal)", "Si–Si 3.59 → 3.54 (3.85 in the perfect crystal)", "Si–Si 3.59 → 3.54 (3.85 in the perfect crystal)"], "columns": "atom | place at x = 0, in Å from the defect's middle | move to x = 1, in Å | moments at x = 0 and 1, in μB", "nearest_atoms": ["Ge1 | -0.71 -0.52 -0.52 | 0.16 -0.08 -0.08 | 0.00 0.12", "Si1 | 2.14 -0.53 1.58 | -0.05 0.07 -0.06 | 0.00 0.02", "Si2 | 2.14 1.58 -0.53 | -0.05 -0.06 0.07 | 0.00 0.02", "Si3 | -0.73 1.62 1.62 | 0.09 0.16 0.15 | 0.00 0.32", "Si4 | -2.08 -2.18 0.57 | 0.04 0.01 -0.08 | 0.00 0.01", "Si5 | -2.08 0.57 -2.18 | 0.04 -0.08 0.01 | 0.00 0.01", "Si6 | 0.69 -2.03 -2.03 | -0.04 -0.09 -0.09 | 0.00 0.06", "Si7 | 0.67 3.07 3.07 | 0.00 0.12 0.12 | 0.00 0.06", "Si8 | -0.64 -3.46 -3.46 | 0.00 -0.06 -0.06 | 0.00 0.02", "Si9 | -0.65 4.51 4.51 | 0.00 0.07 0.07 | 0.00 0.04", "Si10 | 0.70 -4.87 -4.87 | 0.00 -0.04 -0.04 | 0.00 0.01", "Si11 | 0.70 5.92 5.92 | 0.00 0.04 0.04 | 0.00 0.01"]}, "curves_in_HSE06": {"columns": "x | Q in u½Å | the cell's energy in eV above its own minimum, of Ge_Si–v_Si(0) | of Ge_Si–v_Si(-1). Brackets mark a point that the curve leaves out, as one charge's electrons are changing their state there or before it, and a dash one that wasn't obtained.", "points": ["-2.70 | -8.26 | 2.686 | –", "-2.16 | -6.60 | 1.468 | –", "-1.55 | -4.74 | 0.655 | –", "-0.83 | -2.54 | 0.165 | (0.386)", "0.00 | 0.00 | 0.000 | 0.201", "0.25 | 0.76 | 0.012 | 0.112", "0.50 | 1.53 | 0.049 | 0.050", "0.75 | 2.29 | 0.108 | 0.012", "1.00 | 3.06 | 0.188 | 0.000", "1.85 | 5.67 | 0.607 | 0.137", "2.75 | 8.42 | (1.244) | 0.672", "3.41 | 10.44 | – | 1.445", "4.07 | 12.46 | – | 2.632"]}, "host_crystal": {"primitive_cell_Å": ["0.0000 2.7221 -2.7221", "-2.7221 -2.7221 0.0000", "0.0000 2.7221 2.7221"], "supercell_matrix": [[-3, -6, -3], [-3, 0, 3], [-3, 0, -3]], "nearest_image_Å": 16.3, "means_over_directions_in_HSE06": {"optical_permittivity": 11.22, "static_permittivity": 11.2}, "masses_of_one_band_and_valley_in_HSE06": {"electron": {"density_of_states": 0.32, "harmonic_mean": 0.26}, "hole": {"density_of_states": 0.57, "harmonic_mean": 0.22}}}, "notes_on_the_results": {"notes_with_values_in_HSE06_unless_they_name_another_method": ["In the search for starts Ge_Si–v_Si(0) had another spin within 0.1 eV, so its spin is undecided.", "At the other charge's structure Ge_Si–v_Si(0) has a lower electronic state than the one whose values are given: by 0.05 eV in DD-r²SCAN (net spin 0 μB) and 0.15 eV in HISS (net spin 0 μB).", "This Ge_Si–v_Si(-1) lies 0.04 eV above the lowest that was found at that charge, which has a net spin of 3 μB against this one's 1. The level between the two charges' lowest states is at 0.71 eV from the valence band's edge.", "One carrier changes the net spin by only 1 μB, so no single capture joins the two charges' lowest states.", "In HISS the level stops moving along the line before it reaches the valence band. An excited state, which an extended curve may follow, or other motions could still take it there, so this doesn't show that holes are captured slowly.", "In r²SCAN the carrier changes its orbital on the defect between the minima. The curves keep to one orbital, so barriers beyond that change are less sure."]}, "run_times": ["HSE06 relaxation and search for lower electronic states in our DFT code, 3 runs (215 atoms): 27 to 52 s each on one H200.", "HSE06 in our DFT code: both charges' relaxations, the points of both curves, and the searches for lower electronic states (215 atoms): 245 s on one H200.", "HSE06 relaxation of the perfect supercell, and band edges in the primitive cell, in our DFT code (216 atoms): 23 s on one H200.", "HSE06 electron–phonon couplings with the band edges in our DFT code (215 atoms): 214 s on one H200.", "DD-r²SCAN in our DFT code: both charges' relaxations, the points of both curves, and the searches for lower electronic states (215 atoms): 383 s on one H200.", "DD-r²SCAN relaxation of the perfect supercell, and band edges in the primitive cell, in our DFT code (216 atoms): 19 s on one H200.", "HISS in our DFT code: both charges' relaxations, the points of both curves, and the searches for lower electronic states (215 atoms): 298 s on one H200.", "HISS relaxation of the perfect supercell, and band edges in the primitive cell, in our DFT code (216 atoms): 29 s on one H100.", "r²SCAN in our DFT code: both charges' relaxations, the points of both curves, and the searches for lower electronic states (215 atoms): 2,206 s on 32 vCPUs (AMD EPYC).", "r²SCAN relaxation of the perfect supercell, and band edges in the primitive cell, in our DFT code (216 atoms): 34 s on 32 vCPUs (AMD EPYC)."]}